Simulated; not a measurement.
{"formula": "Cu2CdGeS4", "space_group": "Pmn2_1", "property": "point defect", "of": {"defect": "interstitial H"}, "method": {"name": "r²SCAN supercell at one k-point, searched from several starting structures in PBEsol, corrected for its size, and set against HSE06's band edges", "program": "VASP 6.6.1, with our DFT code for the band edges and the permittivity, and pydefect 0.10.1 for the correction", "known_error": "Hydrogen's levels were 0.07 eV from measured ones on average in eight semiconductors; formation energies were 0.5 eV off for Schottky and Frenkel pairs, nearly all in halides, and a like calculation of neutral oxygen vacancies was 0.8 eV off."}, "notes": ["Charges from +1 to −1 were calculated, in a supercell of 64 atoms whose images lie 11.9 Å apart. There, at one mean-value k-point, away from Γ, VASP relaxed twelve defect structures with PBEsol, and then, with r²SCAN, the best at each charge that the defect held. A relaxation stops, often at its first step in the second functional, once it is predicted to gain under 4 meV more in the first or 8 meV in the second, and that gain is counted. One that runs out of steps may have up to 50 meV left. The size correction (after Kumagai and Oba) uses a static permittivity of 9.8 to 10.7 by axis.", "H₂ is taken as no richer than at 1000 K and 1 bar, and all else is at 0 K. Steam and hydrogen's other gaseous compounds are counted only as solids at 0 K, so in a crystal that hydrogen reduces easily the true formation energy is higher.", "Only its likeliest places were calculated, so a lower one may have been missed. Only the nearest neighbours are listed, so longer bonds may be left out.", "The remaining notes are on the crystal's structure and ground state.", "r²SCAN puts Cu's and Ag's filled d levels too high, so such a compound's gap is typically 0.6 to 1.1 eV too narrow, and can close."], "caution": "Some of these results are doubtful; see the notes after them.", "values": {"host_band_gap_eV": 1.67, "stable_charges": [1, -1], "transition_levels": [{"charges": "+1/-1", "above_valence_band_eV": 1.14, "below_conduction_band_eV": 0.53}], "formation_energy_with_fermi_level_at_valence_band_top_eV": {"+1": 0.86, "0": 2.46, "-1": 3.14}, "formation_energy_with_fermi_level_in_mid_gap_eV": 1.7, "growth_for_these_energies": {"favours_the_defect": "most", "chemical_potentials_from_elements_at_0_K_eV": {"H": -0.71}, "in_equilibrium_with": ["H₂ gas at 1000 K and 1 bar"]}}, "structure": {"cell": {"a": 7.698, "b": 6.536, "c": 6.293}, "sites": [["Cu", "4b", 0.2494, 0.172, 0], ["Cd", "2a", 0, 0.3423, 0.498], ["Ge", "2a", 0, 0.6776, 0.9958], ["S", "2a", 0, 0.3451, 0.9027], ["S", "2a", 0, 0.7047, 0.3523], ["S", "4b", 0.2304, 0.8449, 0.863]], "relaxed_in": "r²SCAN", "starting_structure": "a measured one from the Crystallography Open Database"}, "ground_state": {"method": "r²SCAN", "program": "our DFT code", "energy_above_hull_meV_per_atom": 0, "magnetic_order": "none"}, "notes_on_the_results": {"notes": ["Aligned by the mean electrostatic potential, HSE06's valence-band top lies 0.69 eV below r²SCAN's, and its conduction-band bottom 0.16 eV above r²SCAN's, whose gap is 0.83 eV with the supercell's settings. Unless it is said below, a deep level stays put while those edges move, so its depth changes by that edge's shift.", "The level (+1/−1) takes more than one electron at once (negative U), and there the charge 0 lies 0.46 eV higher.", "At a charge of +1, it has 1 S at 1.39 Å, and one Cu atom has moved 0.7 Å away from it. At a charge of −1, it has 1 Ge at 1.60 Å.", "The following capture's numbers are only for information, and aren't settled, since its level may in truth be shallow. At a charge of 0 the defect can capture an electron from the conduction-band bottom, which frees 0.99 eV. The atoms then rearrange, by 10.5 amu^½ Å in mass-weighted distance, and give 1.41 eV to phonons, which is more than that, so it gives off no light. An atom moves by 1.5 Å or more, so that distance is too long if a like site lies nearer. By the forces that set off that motion, the phonons' mean energy is 19 meV, and so the Huang–Rhys factor is 75. The two states' parabolas cross 0.03 eV up, which is the classical barrier to capture without light. Any error in HSE06's gap passes into these energies. This capture is at the level (0/−1), 0.69 eV above the valence-band top and 0.99 eV below the conduction-band bottom. That isn't among the levels above, since the state at a charge of 0 misses being stable by 0.46 eV where it comes nearest. In that state, with one unpaired electron and 72% of the atoms' spin on one Ge and three S, it has 1 S at 1.38 Å, and one Cu atom has moved 0.7 Å away from it.", "These further numbers aren't settled. At a charge of 0 the search for a trapped electron found one that is bound by 0.20 eV, but only 23% of it lies on its leading atom. The distortion that traps the electron costs 0.44 eV, so that its light would peak at 1.03 eV."]}, "run_times": {"this_property": ["Our DFT code, r²SCAN single point (16 atoms, 36 k-points): 9 s on 4 vCPUs (AMD EPYC).", "Our DFT code, HSE06 single point (16 atoms, 54 k-points): 75 s on 16 vCPUs (AMD EPYC).", "Our DFT code, r²SCAN single point with band energies (16 atoms, 64 k-points, bands at 4 k-points): 14 s on 4 vCPUs (AMD EPYC).", "Our DFT code, r²SCAN DFPT Γ-point phonons, permittivity and Born charges with their ground state (16 atoms, 72 k-points, 504-point k-mesh for the density and further k-points of its own for the field's response): 3.0 min on 16 vCPUs (AMD EPYC).", "pydefect, finite-size charge corrections, 18 runs: 2 to 3 s each on 4 vCPUs, summing to 38 s.", "Its runs, timed or not, include those on the perfect crystal, and any on an element, but not those behind its hull of competing phases."]}}